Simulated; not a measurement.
{"formula": "Rb4Mg3H10", "space_group": "Cmce", "property": "point defect", "of": {"defect": "Sr on Rb's site", "site": ["Rb", "8f", 0, 0.04, 0.3611]}, "method": {"name": "r²SCAN supercell at one k-point, searched from several starting structures in PBEsol, corrected for its size, and set against HSE06's band edges", "program": "VASP 6.6.1, with our DFT code for the band edges and the permittivity, and pydefect 0.10.1 for the correction"}, "notes": ["Charges from +1 to −1 were calculated, in a supercell of 102 atoms whose images lie 11.4 Å apart. There, at one mean-value k-point, away from Γ, VASP relaxed twelve defect structures with PBEsol, and then, with r²SCAN, the best at each charge that the defect held. A relaxation stops, often at its first step in the second functional, once it is predicted to gain under 4 meV more in the first or 8 meV in the second, and that gain is counted. One that runs out of steps may have up to 50 meV left. The size correction (after Kumagai and Oba) uses a static permittivity of 6.8 to 10.8 by axis. Of two sites it is on the one that is lowest at a charge of +1, by 0.16 eV in PBEsol. Its other charges were started only there, and on another site its levels may differ.", "The remaining notes are on the crystal's structure and ground state.", "The gap in r²SCAN is typically 20 to 30% too narrow, by our tests."], "caution": "Some of these results are doubtful; see the notes after them.", "structure": {"cell": {"a": 6.004, "b": 14.091, "c": 13.393}, "sites": [["Rb", "8f", 0, 0.04, 0.3611], ["Rb", "8f", 0, 0.243, 0.1042], ["Mg", "4a", 0, 0, 0], ["Mg", "8f", 0, 0.1239, 0.844], ["H", "8e", 0.25, 0.3856, 0.25], ["H", "8f", 0, 0.0252, 0.1447], ["H", "8f", 0, 0.2426, 0.3554], ["H", "16g", 0.2135, 0.0988, 0.9616]], "relaxed_in": "r²SCAN", "starting_structure": "a calculated one from the Materials Project"}, "values": {"host_band_gap_eV": 4.46, "stable_charges": [1, 0], "further_charges_may_be_stable": true, "transition_levels": [{"charges": "+1/0", "above_valence_band_eV": null, "below_conduction_band_eV": null}], "formation_energy_with_fermi_level_at_valence_band_top_eV": {"+1": -2.48, "0": null}, "formation_energy_with_fermi_level_in_mid_gap_eV": -0.25, "growth_for_these_energies": {"chemical_potentials_from_elements_at_0_K_eV": {"Sr": -0.89, "Rb": -0.05}, "in_equilibrium_with": ["elemental Mg", "solid Rb₂MgH₄ (structure by analogy)", "solid SrH₂ from the Materials Project"]}, "unpaired_electrons": {"+1": 0, "0": 1}}, "ground_state": {"method": "r²SCAN", "program": "our DFT code", "energy_above_hull_meV_per_atom": 0, "magnetic_order": "none"}, "notes_on_the_results": {"notes": ["Aligned by the mean electrostatic potential, HSE06's valence-band top lies 0.39 eV below r²SCAN's, and its conduction-band bottom 0.12 eV above r²SCAN's, whose gap is 3.95 eV with the supercell's settings. Unless it is said below, a deep level stays put while those edges move, so its depth changes by that edge's shift.", "It isn't known whether the defect can turn negative.", "At a charge of +1, it has 10 H at 2.55 to 2.94 Å, where Rb had 10 H at 2.86 to 3.05 Å. At a charge of 0 the defect has the localised electron. 24% of its orbital is on one Sr, with 38% in all on four Rb, up to 4.5 Å away. The Sr's 7 bonds to H, of 2.55 to 2.73 Å, lengthen by between 0.08 and 0.25 Å. Farther out, one H at 2.86 Å moves most, by 0.47 Å.", "By these energies the crystal can't form from H₂ at 1000 K and 1 bar (−0.71 eV for H), so the growth that needs the least of that gas is taken, whether or not it is the best.", "The following capture's numbers are only for information, and aren't settled, since the energy of one of its two charges isn't. At a charge of 0 the defect can capture a hole from the valence-band top, which frees 3.72 eV. The atoms then move, by 3.1 amu^½ Å in mass-weighted distance, and give 0.78 eV to phonons, so the emission peaks at 2.93 eV. Of that relaxation, 0.32 eV is the correction for the cell's size, mostly for the ions' polarisation beyond it. The motion and its forces are only those within the cell. By the forces that set off that motion, the phonons' mean energy is 88 meV, and so the Huang–Rhys factor is 8.9. That makes the band 0.62 eV wide at half its height in the cold, and 0.64 eV at 300 K. The two states' parabolas cross 2.7 eV up, which is the classical barrier to capture without light. Any error in HSE06's gap passes into these energies.", "At a charge of −1 the extra electrons spread widely from each of the search's usual starting structures that settled in PBEsol, whose conduction band lies too low. So four distorted starting structures were relaxed again at a k-point where that band lies 0.23 eV higher. None gave a settled structure with those electrons localised in the gap. A DX centre isn't ruled out.", "At a charge of 0 the electron is loosely trapped. In our tests such ones came out up to 1.1 eV deeper than in HSE06, so that charge's energy and levels aren't settled.", "These numbers aren't settled, and are only for information. With the Fermi level at the valence-band top, the formation energy came out at 1.24 eV at a charge of 0. A localised carrier's energy is from an orbital of the distorted cell without it, and moves with its band edge from r²SCAN to HSE06. Counted from the valence-band top, the runs put the level (+1/0) at 3.72 eV.", "With the Fermi level less than 2.48 eV above the valence-band top its energy is below zero, so it would form until it had pushed the Fermi level back.", "Only the nearest neighbours are listed, so longer bonds may be left out. HSE06 often makes so wide a gap too narrow, by a few tenths of an eV or, in the widest, by over 2 eV, so levels may lie further from one edge or both than is given, and one just inside the true gap may be missed. The edges' error also passes into the formation energies of charged states, and of those with a shallow or localised carrier."], "on_the_method": {"known_error": "Twenty donors' levels were 0.15 eV from measured ones on average, but the seven deeper than 0.1 eV were 0.4 off and the worst 1.4; formation energies were 0.5 eV off for Schottky and Frenkel pairs, nearly all in halides, and a like calculation of neutral oxygen vacancies was 0.8 eV off."}}, "run_times": {"this_property": ["Our DFT code, r²SCAN single point (34 atoms, 16 k-points): 17 s on 4 vCPUs (Intel Xeon).", "Our DFT code, HSE06 single point with band energies (34 atoms, 12 k-points, bands at 4 k-points): 3.0 min on 16 vCPUs (Intel Xeon).", "Our DFT code, r²SCAN single point with band energies (34 atoms, 40 k-points, bands at 4 k-points): 16 s on 16 vCPUs (Intel Xeon).", "Our DFT code, r²SCAN DFPT Γ-point phonons, permittivity and Born charges with their ground state (34 atoms, 16 k-points, further k-points of its own for the field's response): 1.7 min on 16 vCPUs (Intel Xeon).", "pydefect, finite-size charge corrections, 17 runs: 2 to 6 s each on 4 vCPUs (AMD EPYC), summing to 56 s.", "Its runs, timed or not, include those on the perfect crystal, and any on an element, but not those behind its hull of competing phases."]}}